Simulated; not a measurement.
{"formula": "ZnIn2Te3Se", "space_group": "P1", "property": "point defect", "of": {"defect": "F on Se's site"}, "method": {"name": "r²SCAN+rVV10 supercell at one k-point, searched from several starting structures in PBEsol, corrected for its size, and set against HSE06's band edges", "program": "VASP 6.6.1, with our DFT code for the band edges and the permittivity, and pydefect 0.10.1 for the correction"}, "notes": ["Charges from +1 to −3 were calculated, in a supercell of 49 atoms whose images lie 11.3 Å apart. There, at one mean-value k-point, away from Γ, VASP relaxed 19 defect structures with PBEsol, and then, with r²SCAN+rVV10, the best at each charge that the defect held. A relaxation stops, often at its first step in the second functional, once it is predicted to gain under 4 meV more in the first or 8 meV in the second, and that gain is counted. One that runs out of steps may have up to 50 meV left. The size correction (after Kumagai and Oba) uses a static permittivity of 11.1 to 11.8 by axis.", "F₂ is taken as no richer than at 1000 K and 1 bar, and all else is at 0 K.", "Only the nearest neighbours are listed, so longer bonds may be left out.", "The remaining notes are on the crystal's structure and ground state.", "The gap in r²SCAN+rVV10 is typically 20 to 30% too narrow, by our tests.", "With spin–orbit coupling a gap in r²SCAN+rVV10 is usually too narrow, so it needn't be nearer the real one than the gap without."], "values": {"host_band_gap_eV": 1.64, "stable_charges": [1, -1], "transition_levels": [{"charges": "+1/-1", "above_valence_band_eV": 0.86, "below_conduction_band_eV": 0.78}], "formation_energy_with_fermi_level_at_valence_band_top_eV": {"+1": 0.59, "0": 1.81, "-1": 2.31, "-2": 4.3, "-3": 6.34}, "formation_energy_with_fermi_level_in_mid_gap_eV": 1.41, "growth_for_these_energies": {"favours_the_defect": "most", "chemical_potentials_from_elements_at_0_K_eV": {"F": -3.6, "Se": -0.82}, "in_equilibrium_with": ["the phases into which the crystal would decompose, in its place", "solid ZnIn₂Se₄ from the Materials Project", "solid ZnIn₂Te₄ from the Materials Project", "solid InF₃ from the Materials Project", "solid InTe (structure by analogy)", "solid ZnSe from the Materials Project"]}, "capture_of_a_carrier": {"charge_before": 0, "captures": "electron", "zero_phonon_line_eV": 1.14, "relaxation_energy_eV": 0.78, "mean_phonon_energy_meV": 16, "huang_rhys_factor": 49.1, "classical_barrier_to_nonradiative_capture_eV": 0.04, "emission_peak_if_radiative_eV": null, "emission_width_at_300_K_eV": null}}, "structure": {"cell": {"a": 6.047, "b": 6.06, "c": 7.409, "alpha": 65.96, "beta": 65.98, "gamma": 89.43}, "sites": [["Zn", "1a", 0, 0, 0], ["In", "1a", 0.2355, 0.7572, 0.4841], ["In", "1a", 0.4818, 0.5195, 0.9975], ["Te", "1a", 0.393, 0.3567, 0.7263], ["Te", "1a", 0.6425, 0.1416, 0.2621], ["Te", "1a", 0.8585, 0.9348, 0.7283], ["Se", "1a", 0.0877, 0.6283, 0.247]], "relaxed_in": "r²SCAN+rVV10", "starting_structure": "a calculated one from the Open Quantum Materials Database"}, "ground_state": {"method": "r²SCAN+rVV10", "program": "our DFT code", "energy_above_hull_meV_per_atom": 9, "magnetic_order": "none"}, "notes_on_the_results": {"notes": ["Aligned by the mean electrostatic potential, HSE06's valence-band top lies 0.21 eV below r²SCAN+rVV10's, and its conduction-band bottom 0.17 eV above r²SCAN+rVV10's, whose gap is 1.26 eV with the supercell's settings. These values leave out spin–orbit coupling, which narrows the ground state's gap by 0.21 eV. Unless it is said below, a deep level stays put while those edges move, so its depth changes by that edge's shift.", "The level (+1/−1) takes more than one electron at once (negative U), and there the charge 0 lies 0.36 eV higher.", "At a charge of +1, it has 2 In at 2.18 Å, where Se had 1 Zn at 2.47 Å and 2 In at 2.63 Å (of which 1 Zn is now 3.75 Å away), and lies 1.1 Å off the site, and one Zn atom has moved 0.7 Å away from the defect's site. At a charge of −1, it has 1 Zn at 1.94 Å and 1 In at 2.27 Å, where Se had 1 Zn at 2.47 Å and 2 In at 2.63 Å (of which 1 In is now 3.05 Å away), and lies 1.0 Å off the site, and one In atom has moved 0.8 Å towards the defect's site.", "At a charge of −3 it or the atoms near it can rearrange, but the best such structure that was found misses being stable by 0.74 eV where it comes nearest: it has 1 Zn at 1.92 Å and 1 In at 2.36 Å, where Se had 1 Zn at 2.47 Å and 2 In at 2.63 Å (of which 1 In is now 3.28 Å away), and lies 1.4 Å off the site, and one In atom has moved 1.3 Å towards the defect's site.", "These energies put the crystal 9 meV per atom above its competing phases of other formulas, which is within the functional's error, so it is taken as level with them, which narrows the chemical potentials' range or fixes them.", "At a charge of 0 the defect can capture an electron from the conduction-band bottom, which frees 1.14 eV. The atoms then move, by 8.6 amu^½ Å in mass-weighted distance, and give 0.78 eV to phonons, so the emission peaks at 0.36 eV. Of that relaxation, 0.05 eV is the correction for the cell's size, mostly for the ions' polarisation beyond it. The motion and its forces are only those within the cell. By the forces that set off that motion, the phonons' mean energy is 16 meV, and so the Huang–Rhys factor is 49. That makes the band 0.26 eV wide at half its height in the cold, and 0.48 eV at 300 K. The two states' parabolas cross 0.04 eV up, which is the classical barrier to capture without light. Any error in HSE06's gap passes into these energies. This capture is at the level (0/−1), 0.50 eV above the valence-band top and 1.14 eV below the conduction-band bottom. That isn't among the levels above, since the state at a charge of 0 misses being stable by 0.36 eV where it comes nearest. In that state, with one unpaired electron and 50% of the atoms' spin on one In and two Te, it has 1 Zn at 2.04 Å and 2 In at 2.27 to 2.58 Å, where Se had 1 Zn at 2.47 Å and 2 In at 2.63 Å, and lies 0.8 Å off the site. Stiff modes rule the phonons' mean energy, so the Huang–Rhys factor is a lower bound. By these energies so much of what the capture frees goes to phonons that it would hardly give light, so its peak and width are only for information. In our tests in GaN, this method's emission peaks were 0.15 to 0.9 eV too low."], "on_the_method": {"known_error": "Twenty donors' levels were 0.15 eV from measured ones on average, but the seven deeper than 0.1 eV were 0.4 off and the worst 1.4; formation energies were 0.5 eV off for Schottky and Frenkel pairs, nearly all in halides, and a like calculation of neutral oxygen vacancies was 0.8 eV off."}}, "run_times": {"this_property": ["Our DFT code, r²SCAN single point, 2 runs (7 atoms): 15 s (48 k-points) and 35 s (180 k-points) on 4 vCPUs (AMD EPYC).", "Our DFT code, r²SCAN single point with band energies (7 atoms, 48 k-points, bands at 196 k-points): 14 s on 16 vCPUs (AMD EPYC).", "Our DFT code, r²SCAN single point with band energies (7 atoms, 48 k-points, bands at 22 k-points): 16 s on 4 vCPUs (AMD EPYC).", "Our DFT code, HSE06 single point with band energies (7 atoms, 100 k-points, bands at 3 k-points): 2.4 min on 32 vCPUs (Intel Xeon).", "Our DFT code, r²SCAN single point with band energies (7 atoms, 100 k-points, bands at 4 k-points): 20 s on 4 vCPUs (Intel Xeon).", "Our DFT code, r²SCAN DFPT Γ-point phonons, permittivity and Born charges with their ground state (7 atoms, 120 k-points, 448-point k-mesh for the density and further k-points of its own for the field's response): 4.7 min on 16 vCPUs (Intel Xeon).", "pydefect, finite-size charge corrections, 28 runs: 2 s each on 4 vCPUs, summing to 56 s.", "Its runs, timed or not, include those on the perfect crystal, and any on an element, but not those behind its hull of competing phases."]}}